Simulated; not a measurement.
{"what": "The passage of one Ta atom through monolayer 1T-PtS₂ with no defect.", "series": ["Metals through monolayer 1T-PtS₂ with no defect (the metal changes)", "Ta through openings in monolayer 1T-PtS₂ (the opening changes)", "Ta through sheets with no defect (the sheet changes)"], "method": "Plane-wave PAW DFT in our DFT code, with a smooth cutoff about 570 eV, Gaussian smearing of 0.01 eV, a dipole correction and a search for lower electronic states at each minimum and top. Structures, and every value that names no other method, are from r²SCAN+rVV10 on Γ alone, at its own lattice constant. The values of HSE06+rVV10, rev-vdW-DF2, RPBE are single points at those structures, and not their own minima or saddles. HSE06's rVV10 has our DFT code's own fitted damping. RPBE has no dispersion. Each value under energies includes the change that r²SCAN+rVV10 gave on a Γ-centred 3×3 k-mesh. The periodic cell is neutral, with one guest, and the sheet free-standing, with no substrate, metal film or field. Energies are static, with no zero-point or thermal terms, and with collinear spin and no spin–orbit coupling.", "search": "The learned potential PET-MAD-S 1.6 proposed the structures: it dropped the atom on up to ten spots of each face (or of one, where they're alike) and put it at 16 random places in the sheet, all within 2.4 Å of the cell's middle, and relaxed 2 ways through, of which 1 had its minima relaxed in DFT. The minima and tops given here were then relaxed in r²SCAN+rVV10, with every atom free and the cell fixed, the tops by a climbing elastic band. The atom was also dropped on any of the usual sites that those lacked in r²SCAN+rVV10 itself. The path is the lowest over all those hops, which may be joined through copies by symmetry. Hops that looked far lower than the highest weren't climbed. No search was made for a path on which one of the sheet's atoms goes on in the guest's place, so a lower route may exist.", "lab_check": "The barriers are unchecked, as we found no measured one for a metal's passage through a known opening. Against related measurements, mostly on supported sheets or bulk crystals, r²SCAN+rVV10 missed two of our marks. Taking a top under the free atom's energy plus 0.3 eV as passable, it gave 4 of 5 reported outcomes (3 of them inferred with DFT's help), but not the only one that was blocked, Au at bilayer silica. For K on graphene it gave a binding 46% (0.46 eV) stronger, and a height just over 7% lower, than those on graphite, against marks of 25% and 7%. It met our marks on 6 bond lengths in graphene's holes (1.2% off on average; 4 are EXAFS fits of N-doped carbon powders) and on adatoms' sites and magnetism (5 of 6 right, but not Co's site).", "known_errors": "The search can miss a lower path or minimum. A second one, with other random starts and twice the effort, moved 5 of 58 random cases' barriers by over 0.1 eV: one down by 0.4 eV (53%), and four up by 8 to 14%. Another learned potential led DFT to a barrier over 0.1 eV lower in 2 of 27 (by 4 to 5%), and to such a deeper minimum in 1 of 28 (by 7% of its binding). Cells about twice as large moved 10 barriers by 0.05 eV on average (1.5% of their mean, but 45% of the smallest), and their binding energies by up to 7%, though the cases that depend most on the k-mesh weren't among them. In 4 cases VASP, on the same structures, differed by up to 0.02 eV in the barrier (at most 8%) and up to 0.13 eV in the binding energy (29% of that one).", "definitions": "A minimum counts if the guest has pulled none of the sheet's atoms from its place, or else only where no other was found. A landing is the lowest such one that an atom dropped from that side relaxed into, which can lie within the sheet, or at which the proposed paths stopped at over 1.8 Å from the middle on that side, if the way from there has the same top. A barrier is the path's top over that landing, so it leaves out the energy to get away again afterwards. The binding energy is the free atom's and the empty sheet's, less that of the deepest minimum that counts, which needn't lie on the path. A height is over the sheet's middle plane, as that lies about the atom. The solid metal is bcc Ta.", "doubts": ["Some of these results are doubtful; see the notes after them."], "empty_sheet": {"cell": "Pt16S32", "unstrained_lattice_constant_A": 3.524, "faces_are_alike": true, "widest_straight_channel_radius_to_the_nuclei_A": 1.16, "cell_moment_muB": {"r²SCAN+rVV10": 0.0, "HSE06+rVV10": 0.0, "rev-vdW-DF2": 0.0, "RPBE": 0.0}, "highest_filled_and_lowest_empty_level_from_the_upper_vacuum_eV": {"r²SCAN+rVV10": [-6.82, -4.58], "HSE06+rVV10": [-7.11, -4.36]}}, "free_atom_moment_muB": {"r²SCAN+rVV10": 3.0, "HSE06+rVV10": 3.0, "rev-vdW-DF2": 3.0, "RPBE": 3.0}, "outcome": "In its deepest minimum the guest has taken the site of one Pt, which it has pushed 2.0 Å away. That minimum still counts, as that atom keeps at least half of its bonds.", "energies": {"barrier_from_above_eV": {"r²SCAN+rVV10": 2.95, "HSE06+rVV10": 3.13, "rev-vdW-DF2": 2.75, "RPBE": 2.65}, "binding_energy_eV": {"r²SCAN+rVV10": 7.93, "HSE06+rVV10": 7.7, "rev-vdW-DF2": 7.9, "RPBE": 7.13}, "top_over_the_free_atom_eV": {"r²SCAN+rVV10": -4.98, "HSE06+rVV10": -4.57, "rev-vdW-DF2": -5.15, "RPBE": -4.47}, "deepest_minimum_over_the_solid_metal_eV": {"r²SCAN+rVV10": 0.37}, "top_over_the_solid_metal_eV": {"r²SCAN+rVV10": 3.33}}, "agreement": {"barrier_from_above": "The 4 functionals span 0.48 eV (16% of r²SCAN+rVV10's value), and agree on the sign.", "binding_energy": "The 4 functionals span 0.80 eV (10% of r²SCAN+rVV10's value), and agree on the sign.", "top_over_the_free_atom": "The 4 functionals span 0.68 eV (14% of r²SCAN+rVV10's value), and agree on the sign."}, "rates": {"about": "log₁₀ of the passages a second of an atom at the upper landing, by Arrhenius's law with an assumed, and not calculated, attempt frequency of 10¹³ per second. It leaves out getting away on the far side, and the atom's leaving by easier ways.", "at_100_C": {"r²SCAN+rVV10": -26.8, "HSE06+rVV10": -29.3, "rev-vdW-DF2": -24.1, "RPBE": -22.8, "spread_in_decades": 6.5}, "at_400_C": {"r²SCAN+rVV10": -9.1, "HSE06+rVV10": -10.4, "rev-vdW-DF2": -7.6, "RPBE": -6.8, "spread_in_decades": 3.6}}, "landing_from_above": {"height_A": 0.36, "nearest_neighbours_A": {"S": [2.31, 2.31, 2.39, 2.53], "Pt": [2.51, 3.14, 3.14]}, "guest_hirshfeld_moment_muB": 0.14, "guest_bader_charge_e": 2.08, "sheet_bonds_opened": ["Pt–S from 2.39 to 4.26 Å", "Pt–S from 2.39 to 4.25 Å", "Pt–S from 2.39 to 2.96 Å", "Pt–S from 2.39 to 3.23 Å"], "largest_move_of_a_sheet_atom_A": 1.95, "cell_moment_muB": {"r²SCAN+rVV10": 1.0, "HSE06+rVV10": 1.0, "rev-vdW-DF2": 1.0, "RPBE": 1.0}, "about_the_moments": "On the finer k-mesh r²SCAN+rVV10 gives the cell 0.78 μB, so these moments, and the splitting of any levels, come partly from the coarser one.", "highest_filled_and_lowest_empty_level_from_the_upper_vacuum_eV": {"r²SCAN+rVV10": [-5.28, -4.94], "HSE06+rVV10": [-5.42, -4.73]}}, "top_of_the_path": {"height_A": 0.57, "nearest_neighbours_A": {"S": [2.34, 2.38, 2.45, 2.75], "Pt": [2.49, 2.55, 2.75]}, "guest_hirshfeld_moment_muB": 0.02, "guest_bader_charge_e": 2.05, "sheet_bonds_opened": ["Pt–S from 2.39 to 4.29 Å", "Pt–S from 2.39 to 3.45 Å", "Pt–S from 2.39 to 3.77 Å", "Pt–S from 2.39 to 3.80 Å", "Pt–S from 2.39 to 3.35 Å"], "largest_move_of_a_sheet_atom_A": 1.81, "cell_moment_muB": {"r²SCAN+rVV10": 1.0, "HSE06+rVV10": 1.0, "rev-vdW-DF2": 1.0, "RPBE": 1.0}, "highest_filled_and_lowest_empty_level_from_the_upper_vacuum_eV": {"r²SCAN+rVV10": [-5.85, -5.47], "HSE06+rVV10": [-6.21, -5.42]}, "energy_of_bending_the_sheet_alone_eV": 7.93}, "path": {"about": "From above to below, in r²SCAN+rVV10, without the finer mesh. Energies count from the landing from above, and the images' include the smearing's entropy.", "steps": [{"minimum_eV": 0.0, "height_A": 0.36, "nearest_neighbours_A": {"S": [2.31, 2.31, 2.39, 2.53], "Pt": [2.51, 3.14, 3.14]}}, {"hop": "climbed", "top_eV": 2.95, "images_height_A": [0.37, 0.54, 0.54, 0.76, 0.57, 0.11, -0.12, -0.28, -0.36], "images_eV": [0.0, 0.69, 2.39, 2.75, 2.95, 2.08, 0.37, 0.44, 0.0], "images_cell_moment_muB": [1.0, 1.0, 1.0, 1.0, 1.0, 1.0, 1.0, 1.0, 1.0], "its_dips_relaxed": [{"minimum_eV": 0.3, "height_A": -0.11, "nearest_neighbours_A": {"S": [2.37, 2.43, 2.47, 2.52, 2.55], "Pt": [2.5, 3.05, 3.24]}}]}, {"minimum_eV": 0.0, "height_A": -0.36, "nearest_neighbours_A": {"S": [2.31, 2.31, 2.39, 2.53], "Pt": [2.51, 3.14, 3.14]}}]}, "structures": {"about": "Cartesian positions in Å, from r²SCAN+rVV10, of the guest and of 24 of the sheet's atoms about its way.", "cell": [[14.094, 0.0, 0.0], [-7.047, 12.206, 0.0], [0.0, 0.0, 16.0]], "empty": ["Pt -0.88 1.53 0.00", "S 0.88 0.51 1.25", "S -0.88 -0.51 -1.25", "Pt -2.64 4.58 0.00", "S -0.88 3.56 1.25", "S -2.64 2.54 -1.25", "Pt 0.88 -1.53 0.00", "S 2.64 -2.54 1.25", "S 0.88 -3.56 -1.25", "Pt 2.64 1.53 0.00", "S 4.40 0.51 1.25", "S 2.64 -0.51 -1.25", "Pt 0.88 4.58 0.00", "S 2.64 3.56 1.25", "S 0.88 2.54 -1.25", "S -4.40 -2.54 1.25", "Pt -4.40 1.53 0.00", "S -2.64 0.51 1.25", "S -4.40 -0.51 -1.25", "S -4.40 3.56 1.25", "Pt -0.88 -4.58 0.00", "Pt -2.64 -1.53 0.00", "S -0.88 -2.54 1.25", "S -2.64 -3.56 -1.25"], "landing_from_above": ["Ta 1.29 -1.29 0.39", "Pt -0.89 1.56 -0.01", "S 0.85 0.66 1.54", "S -1.24 -0.22 -1.58", "Pt -2.62 4.59 0.07", "S -0.86 3.56 1.31", "S -2.68 2.61 -1.25", "Pt 0.25 -1.89 -1.81", "S 2.76 -2.65 1.53", "S 0.94 -4.02 -1.58", "Pt 2.66 1.53 0.12", "S 4.42 0.52 1.39", "S 2.77 -0.43 -1.29", "Pt 0.90 4.59 0.07", "S 2.65 3.58 1.35", "S 0.92 2.56 -1.18", "S -4.34 -2.53 1.28", "Pt -4.40 1.54 0.01", "S -2.63 0.53 1.23", "S -4.43 -0.51 -1.21", "S -4.40 3.56 1.28", "Pt -0.83 -4.59 -0.04", "Pt -2.62 -1.48 -0.04", "S -0.78 -2.48 1.20", "S -2.61 -3.54 -1.25"], "top_of_the_path": ["Ta -1.44 -0.31 0.38", "Pt -0.82 1.63 1.81", "S 1.05 0.36 1.34", "S -0.75 -0.64 -1.84", "Pt -2.61 4.56 0.16", "S -0.82 3.89 1.57", "S -2.64 2.49 -0.99", "Pt 0.93 -1.58 -0.20", "S 2.63 -2.51 1.15", "S 0.91 -3.65 -1.32", "Pt 2.59 1.52 -0.10", "S 4.35 0.49 1.18", "S 2.65 -0.51 -1.40", "Pt 0.86 4.54 0.02", "S 2.63 3.51 1.22", "S 0.98 2.66 -1.34", "S -4.25 -2.47 0.73", "Pt -4.44 1.59 0.25", "S -3.01 0.61 1.91", "S -4.57 -0.16 -1.32", "S -4.40 3.63 1.46", "Pt -0.85 -4.60 0.00", "Pt -2.98 -1.75 -1.06", "S -0.73 -2.46 1.31", "S -2.51 -3.95 -1.53"]}, "notes_on_the_results": {"doubts": ["The finer k-mesh moved r²SCAN+rVV10's binding energy from 8.27 to 7.93 eV, so it probably depends on the cell's size too. On that mesh the guest leaves a band partly filled, which at this coverage costs an energy that a lone atom wouldn't pay."]}, "run_times": ["relaxation with r²SCAN+rVV10 in our DFT code (3 atoms): 8 s on 8 vCPUs (AMD EPYC).", "starting structures, relaxed by the learned potential PET-MAD-S 1.6 (48 atoms): 29 s on 4 vCPUs (AMD EPYC).", "r²SCAN+rVV10 relaxations in our DFT code, with searches for lower electronic states, 12 runs (48 to 49 atoms): 41 to 1,403 s each on 16 vCPUs (AMD EPYC, Intel Xeon).", "a search for resting places and paths, by the learned potential PET-MAD-S 1.6 (49 atoms): 437 s on 8 vCPUs (AMD EPYC).", "r²SCAN+rVV10 climbing elastic band in our DFT code, with a search for lower electronic states at its top, 2 runs (49 atoms): 1,146 to 1,224 s each on 16 vCPUs (AMD EPYC, Intel Xeon).", "single points in our DFT code, with searches for lower electronic states, by r²SCAN+rVV10, rev-vdW-DF2, RPBE, 4 runs (1 to 49 atoms): 94 to 1,493 s each on 16 vCPUs (AMD EPYC, Intel Xeon).", "HSE06+rVV10 single point in our DFT code, started from r²SCAN+rVV10's, with searches for lower electronic states (49 atoms): 687 s on 16 vCPUs (AMD EPYC).", "HSE06+rVV10 single point in our DFT code, started from r²SCAN+rVV10's, with searches for lower electronic states, 2 runs (1 to 49 atoms): 22 to 23 s each on one H200.", "single points in our DFT code, with searches for lower electronic states, by r²SCAN+rVV10 (48 atoms): 195 s on 16 vCPUs (Intel Xeon).", "HSE06+rVV10 single point in our DFT code, started from r²SCAN+rVV10's, with searches for lower electronic states (48 atoms): 26 s on one H100.", "r²SCAN+rVV10 relaxation of the solid metal in our DFT code (1 atoms): 21 s on 8 vCPUs (AMD EPYC)."]}